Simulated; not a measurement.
{"formula": "Sc8Sb3PTe4", "space_group": "R-3m", "property": "plasma frequency and Fermi velocity", "method": {"name": "r²SCAN", "program": "The DFT code and BoltzTraP2 26.3.1", "known_error": "In our tests on 28 metals, its plasma frequencies missed the measured ones by 13% in the median and were mostly too high, most of all in the magnets Fe and FeSn, at 1.7 and 2.6 times the measured."}, "notes": ["BoltzTraP2 interpolated the bands from 1024 irreducible k-points. The sums over the Fermi surface are at 300 K, without spin–orbit coupling. The plasma frequency is Drude's, unscreened. All electrons are taken to have one mean free path λ, which isn't calculated. Correlations that make electrons heavier are left out."], "values": {"plasma_frequency_eV": 3.09, "rms_fermi_velocity_1e5_m_per_s": 3.96, "resistivity_times_mean_free_path_1e-16_ohm_m2": 21.9, "lowest_plasma_frequency_eV": 2.79, "highest_plasma_frequency_eV": 3.23, "resistivity_times_mean_free_path_along_best_axis_1e-16_ohm_m2": 19.9, "resistivity_times_mean_free_path_along_worst_axis_1e-16_ohm_m2": 27.3}, "structure": {"cell": {"a": 8.211, "c": 20.301}, "sites": [["Sc", "6c", 0, 0, 0.2456], ["Sc", "18h", 0.1552, 0.8448, 0.574], ["Sb", "9d", 0.5, 0, 0.5], ["P", "3b", 0, 0, 0.5], ["Te", "3a", 0, 0, 0], ["Te", "9e", 0.5, 0, 0]], "relaxed_in": "r²SCAN", "starting_structure": "a calculated one from the Alexandria database"}, "ground_state": {"method": "r²SCAN", "program": "dft", "energy_above_hull_meV_per_atom": 50, "magnetic_order": "none"}, "notes_on_the_results": {"notes": ["The plasma frequency is 3.23 eV in the ab plane and 2.79 along c, with a root mean square of 3.09. On their own k-mesh, these sums have 0.58 states per eV and atom at the Fermi level.", "The resistivity times λ is 19.9 × 10⁻¹⁶ Ω m² in the ab plane and 27.3 along c, with a harmonic mean of 21.9."]}, "run_times": {"this_property": ["r²SCAN single point with band energies, 9 runs (16 atoms, 5×5×5 k-mesh): from 7 s (bands at 32 k-points) to 88 s (bands at 1,024 k-points) on 16 vCPUs, summing to 5.4 min.", "BoltzTraP2, band interpolation and Boltzmann transport, 5 runs (16 atoms, 6 bands): from 2 s (65 irreducible k-points) to 7 s (1,024 irreducible k-points) on 4 vCPUs, summing to 18 s.", "Together these used 87 vCPU-minutes."]}}